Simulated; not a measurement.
{"formula": "ZnGa2TeSe3", "space_group": "P1", "property": "electric field gradients and quadrupole couplings", "method": {"name": "r²SCAN+rVV10", "program": "dft", "known_error": "In our tests on 74 crystals, 83 quadrupole couplings of various elements lay typically 10% from the measured ones, and within 25% four times in five, though small ones can be far off."}, "notes": ["The gradients are for atoms at rest. Vzz is the tensor's principal value of largest size. A coupling is the size of eQVzz/h, for the isotope's tabulated quadrupole moment Q (Stone, IAEA, INDC(NDS)-0833, 2021). A site's number counts its element's sites in the structure's order.", "Spin–orbit coupling is left out, which can move the gradients at and beside Te. In our tests it moved some heavy elements' by next to nothing, and Bi's in Bi₂Se₃ by over half.", "The remaining notes are on the crystal's structure and ground state.", "The gap in r²SCAN+rVV10 is typically 20 to 30% too narrow, by our tests.", "With spin–orbit coupling a gap in r²SCAN+rVV10 is usually too narrow, so it needn't be nearer the real one than the gap without."], "structure": {"cell": {"a": 5.637, "b": 5.667, "c": 6.764, "alpha": 113.46, "beta": 113.7, "gamma": 91.03}, "sites": [["Zn", "1a", 0, 0, 0], ["Ga", "1a", 0.5183, 0.486, 0.0026], ["Ga", "1a", 0.7764, 0.2599, 0.5149], ["Te", "1a", 0.3804, 0.8599, 0.284], ["Se", "1a", 0.1441, 0.1124, 0.7433], ["Se", "1a", 0.6214, 0.6186, 0.7418], ["Se", "1a", 0.9036, 0.3896, 0.2647]], "relaxed_in": "r²SCAN+rVV10", "starting_structure": "a calculated one from the Open Quantum Materials Database"}, "values": {"sites": {"Zn": {"Vzz_1e21_V_per_m2": -0.58, "asymmetry": 0.67, "isotope": "67Zn", "quadrupole_coupling_size_MHz": 1.7, "highest_NQR_line_MHz": 0.475}, "Ga1": {"Vzz_1e21_V_per_m2": -0.6, "asymmetry": 0.75, "Vzz_axis": "at 58° to its shortest bond (to Se)", "isotope": "69Ga", "quadrupole_coupling_size_MHz": 2.47, "highest_NQR_line_MHz": 1.35}, "Ga2": {"Vzz_1e21_V_per_m2": -0.44, "asymmetry": 0.07, "Vzz_axis": "at 38° to its shortest bond (to Se)", "isotope": "69Ga", "quadrupole_coupling_size_MHz": 1.83, "highest_NQR_line_MHz": 0.915}, "Te": {"Vzz_1e21_V_per_m2": -29.5, "asymmetry": 0.56}, "Se1": {"Vzz_1e21_V_per_m2": -19.8, "asymmetry": 0.51}, "Se2": {"Vzz_1e21_V_per_m2": -20.2, "asymmetry": 0.51}, "Se3": {"Vzz_1e21_V_per_m2": -19.4, "asymmetry": 0.6}}}, "ground_state": {"method": "r²SCAN+rVV10", "program": "dft", "energy_above_hull_meV_per_atom": 13, "magnetic_order": "none"}, "notes_on_the_results": {"notes": ["By Löwdin's projections, Ga1's p orbital along the axis of Vzz holds 0.62 electrons, and the two across it 0.58 each on average; Ga2's p orbital along the axis of Vzz holds 0.61 electrons, and the two across it 0.59 each on average. These counts move charge from anions to cations, so they compare only between sites with like neighbours, and to about 0.03 electron. In our tests an imbalance of under 0.2 electron followed the gradient poorly."]}, "run_times": {"this_property": ["r²SCAN+rVV10 single point with electric field gradients (7 atoms, 294 k-points): 19 s on 16 vCPUs (AMD EPYC).", "r²SCAN+rVV10 single point (7 atoms, 294 k-points): 24 s on 16 vCPUs (AMD EPYC).", "Together these used 11 vCPU-minutes."]}}